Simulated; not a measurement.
{"formula": "K4CrBr6", "space_group": "C2/c", "property": "electric field gradients and quadrupole couplings", "method": {"name": "r²SCAN+U+rVV10 (U = 1 eV on Cr)", "program": "dft", "known_error": "In our tests on 74 crystals, none a known magnet or with a U, 83 quadrupole couplings lay typically 10% from the measured ones, but small ones can be far off, and in four salts with nearly degenerate d orbitals Fe's Mössbauer splittings were mostly 1.6 to 3 times too large."}, "notes": ["The gradients are for atoms at rest. Vzz is the tensor's principal value of largest size. A coupling is the size of eQVzz/h, for the isotope's tabulated quadrupole moment Q (Stone, IAEA, INDC(NDS)-0833, 2021). A site's number counts its element's sites in the structure's order.", "The gradients are those of the magnetic state, whose order, uneven filling of the orbitals or slight distortion can give a site a gradient or an asymmetry that the structure's symmetry forbids. Where it makes a site's atoms differ, the largest is given. An NQR line leaves out the hyperfine field of that order, which would split it.", "The remaining notes are on the crystal's structure and ground state.", "In our tests on five chlorides and bromides, the gap in r²SCAN with a U was up to 1.5 eV too narrow.", "r²SCAN+U+rVV10 can choose the wrong magnetic order, or give one to a crystal that really has none.", "With a U, an order of the d orbitals can distort a crystal far more than it really does."], "caution": "The crystal's structure or ground state is in some doubt; see the notes after the results.", "structure": {"cell": {"a": 12.34, "b": 12.347, "c": 9.127, "beta": 90.81}, "sites": [["K", "4e", 0, 0.2259, 0.25], ["K", "4e", 0, 0.6323, 0.25], ["K", "8f", 0.2013, 0.0647, 0.6288], ["Cr", "4c", 0.25, 0.25, 0], ["Br", "8f", 0.0792, 0.1335, 0.9372], ["Br", "8f", 0.1252, 0.4104, 0.0679], ["Br", "8f", 0.246, 0.1755, 0.3055]], "relaxed_in": "r²SCAN+U+rVV10 (U = 1 eV on Cr)", "starting_structure": "a guess, made by putting other elements into another crystal's structure, and relaxing or resizing it with learned potentials"}, "values": {"sites": {"K1": {"Vzz_1e21_V_per_m2": -1.99, "asymmetry": 0.58, "isotope": "39K", "quadrupole_coupling_size_MHz": 2.89, "highest_NQR_line_MHz": 1.53}, "K2": {"Vzz_1e21_V_per_m2": -1.49, "asymmetry": 0.67, "isotope": "39K", "quadrupole_coupling_size_MHz": 2.17, "highest_NQR_line_MHz": 1.16}, "K3": {"Vzz_1e21_V_per_m2": 1.37, "asymmetry": 0.35, "isotope": "39K", "quadrupole_coupling_size_MHz": 2.0, "highest_NQR_line_MHz": 1.02}, "Cr": {"Vzz_1e21_V_per_m2": -8.01, "asymmetry": 0.09, "isotope": "53Cr", "quadrupole_coupling_size_MHz": 29.0, "highest_NQR_line_MHz": 14.5}, "Br1": {"Vzz_1e21_V_per_m2": 15.6, "asymmetry": 0.05, "Vzz_axis": "towards a neighbouring Cr", "isotope": "79Br", "quadrupole_coupling_size_MHz": 116, "highest_NQR_line_MHz": 58.2}, "Br2": {"Vzz_1e21_V_per_m2": 16.0, "asymmetry": 0.34, "Vzz_axis": "towards a neighbouring Cr", "isotope": "79Br", "quadrupole_coupling_size_MHz": 119, "highest_NQR_line_MHz": 60.9}, "Br3": {"Vzz_1e21_V_per_m2": 4.98, "asymmetry": 0.57, "Vzz_axis": "towards a neighbouring Cr", "isotope": "79Br", "quadrupole_coupling_size_MHz": 37.2, "highest_NQR_line_MHz": 19.6}}}, "ground_state": {"method": "r²SCAN+U+rVV10", "program": "dft", "energy_above_hull_meV_per_atom": 3, "magnetic_order": "ferromagnetic", "kind_of_order_is_decided_in_this_method": false}, "notes_on_the_results": {"notes": ["By Löwdin's projections, Br1's p orbital along the axis of Vzz holds 1.79 electrons, and the two across it 1.93 each on average; Br2's p orbital along the axis of Vzz holds 1.79 electrons, and the two across it 1.93 each on average; Br3's p orbital along the axis of Vzz holds 1.89 electrons, and the two across it 1.93 each on average. These counts move charge from anions to cations, so they compare only between sites with like neighbours, and to about 0.03 electron. In our tests an imbalance of under 0.2 electron followed the gradient poorly.", "The remaining notes are on the crystal's structure and ground state.", "The crystal's relaxation began in space group R-3c with 22 atoms in the primitive cell, and didn't keep that symmetry.", "The magnetic order is undecided, since the lowest states are too close to rank with confidence. The spins lie 7.6 Å or more apart and hardly couple, so they would be paramagnetic at all but the lowest temperatures.", "The gap depends on the order: in r²SCAN+U+rVV10 and on the same k-points, another state, with opposed spins and no net moment, has a gap that is 0.05 eV wider.", "The electrons with a U may settle in several states, and this is the lowest that a search found in this cell."]}, "run_times": {"this_property": ["r²SCAN+U+rVV10 single point with electric field gradients (22 atoms, 64 k-points, spin-polarised): 1.7 min on 16 vCPUs (Intel Xeon).", "r²SCAN+U+rVV10 single point (22 atoms, 64 k-points, spin-polarised): 54 s on 16 vCPUs (Intel Xeon).", "Together these used 41 vCPU-minutes."]}}